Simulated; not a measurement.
{"formula": "Cu11V6O26", "space_group": "P-1", "property": "band gap and magnetic moments under pressure", "method": {"name": "r²SCAN, from cells of slightly less and more volume with the shape and atoms relaxed, at 0 K", "program": "dft", "known_error": "In our tests of r²SCAN on nine mostly stiff crystals without moments, the gap's dE/d ln V was on average 1.0 eV from the measured one and its dE/dP 7 meV per GPa, though a soft crystal's error per GPa can be many times that, and those tests say nothing of a magnet's slopes."}, "notes": ["The remaining notes are on the crystal's structure and ground state.", "r²SCAN can choose the wrong magnetic order, or give one to a crystal that really has none."], "caution": "The crystal's structure or ground state is in some doubt; see the notes after the results.", "values": {"gap_slope_with_pressure_meV_per_GPa": null, "gap_slope_with_log_volume_eV": null, "least_direct_gap_slope_with_log_volume_eV": null, "log_moment_slope_with_log_volume": null, "hydrostatic_bulk_modulus_GPa": null}, "structure": {"cell": {"a": 8.046, "b": 8.13, "c": 8.207, "alpha": 106.15, "beta": 107.29, "gamma": 90.99}, "sites": [["Cu", "1a", 0, 0, 0], ["Cu", "2i", 0.1327, 0.7889, 0.257], ["Cu", "2i", 0.1365, 0.3759, 0.1444], ["Cu", "2i", 0.2792, 0.5796, 0.5095], ["Cu", "2i", 0.2796, 0.1625, 0.8571], ["Cu", "2i", 0.4962, 0.295, 0.6623], ["V", "2i", 0.0776, 0.191, 0.4386], ["V", "2i", 0.267, 0.5884, 0.9361], ["V", "2i", 0.4327, 0.0946, 0.2455], ["O", "2i", 0.0251, 1.0041, 0.2495], ["O", "2i", 0.0901, 0.7869, 0.4778], ["O", "2i", 0.1109, 0.3687, 0.3704], ["O", "2i", 0.114, 0.7273, 0.9934], ["O", "2i", 0.1808, 0.38, 0.9272], ["O", "2i", 0.2405, 0.1223, 0.073], ["O", "2i", 0.2604, 0.1853, 0.6113], ["O", "2i", 0.2686, 0.5963, 0.2789], ["O", "2i", 0.2838, 0.5728, 0.7359], ["O", "2i", 0.3755, 0.946, 0.3248], ["O", "2i", 0.3925, 0.9595, 0.8196], ["O", "2i", 0.4681, 0.6657, 0.0885], ["O", "2i", 0.49, 0.29, 0.4232]], "relaxed_in": "r²SCAN", "starting_structure": "a measured one from the Crystallography Open Database"}, "ground_state": {"method": "r²SCAN", "program": "dft", "energy_above_hull_meV_per_atom": 10, "band_gap_eV": 1.11, "magnetic_order": "antiferromagnetic"}, "notes_on_the_results": {"notes": ["Under pressure the structure rearranges, with atoms moving by up to 0.13 Å, so the numbers that follow may be far off, and don't count as results. With 2% less and more volume (steps of 0.02 in ln V), and the shape and atoms relaxed, in the same magnetic order, the pressure changes by +1.60 and −1.31 GPa, which is a bulk modulus of 72.8 GPa. Each 1% of volume changes a by 0.43%, b by 0.51% and c by 0.12%, and the angles too. The r²SCAN gap changes by 0 meV when squeezed and by −36 meV when stretched. Those make no single slope. The squeezed side alone gives a dE/d ln V of 0.01 eV and the stretched side −1.80, and neither counts as a result. The least direct gap changes by +1 meV when squeezed and by −32 meV when stretched. Those make no single slope. The squeezed side alone gives a dE/d ln V of −0.07 eV and the stretched side −1.60, and neither counts as a result. The integral of the spin density's size, which is 0.24 μB per atom, changes by −0.13% when squeezed and by +0.27% when stretched, so d ln m/d ln V is 0.10.", "The remaining notes are on the crystal's structure and ground state.", "In rougher runs, whose k-points may differ, another magnetic order has nearly the lowest one's energy, and a gap in r²SCAN that is about 0.3 eV narrower.", "Without a U, the gap in r²SCAN of a compound with moments on an open d shell can be several times too narrow."]}, "run_times": {"this_property": ["r²SCAN relaxation in a fixed cell, 9 runs (86 atoms, 48 k-points, spin-polarised): from 3.5 min (3 steps) to 8.7 min (7 steps) on 16 vCPUs (AMD EPYC), summing to 56 min.", "r²SCAN single point with band energies, 3 runs (86 atoms, 48 k-points, spin-polarised): from 2.7 min (bands at 42 k-points) to 3.1 min (bands at 53 k-points) on 16 vCPUs (AMD EPYC), summing to 8.5 min.", "Together these used 17 vCPU-hours."]}}